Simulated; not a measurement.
{"formula": "Ca2Cu3O4Br2", "space_group": "I4/mmm", "property": "effective masses", "method": {"name": "r²SCAN without spin–orbit coupling or phonons, as the bare bands' conductivity masses, averaged over each edge's carriers at 300 K", "program": "The DFT code and BoltzTraP2 26.3.1", "known_error": "We have no test on magnets, whose masses depend strongly on the functional."}, "notes": ["A carrier's mass is the harmonic mean over directions.", "The distance to the next band is the least at one k-point, among the states within 0.1 eV of the edge.", "The masses are averaged over magnetic domains.", "A density-of-states mass is that of one band with both spins which would hold as many carriers.", "The moments are held in their order, which a real crystal may have lost at 300 K. Another order, even of nearly the same energy, can halve or double a heavy mass.", "Values are capped at 50 mₑ. A heavier mass is only rough, and the interpolation's noise can make it far too light.", "Coordinates of k are in the reciprocal axes of the conventional cell.", "The remaining notes are on the crystal's structure and ground state.", "r²SCAN can choose the wrong magnetic order, or give one to a crystal that really has none."], "caution": "Some of these results are doubtful; see the notes after them.", "structure": {"cell": {"a": 5.412, "c": 12.619}, "sites": [["Ca", "4e", 0, 0, 0.3741], ["Cu", "2a", 0, 0, 0], ["Cu", "4c", 0, 0.5, 0], ["O", "8h", 0.2554, 0.2554, 0], ["Br", "4d", 0, 0.5, 0.25]], "relaxed_in": "r²SCAN", "starting_structure": "a calculated one from the Open Quantum Materials Database"}, "values": {"electron_mass_mₑ": 1.2, "electron_masses_by_direction_mₑ": {"in the ab plane": 0.78, "along c": 28}, "electron_density_of_states_mass_mₑ": 1.7, "effective_density_of_conduction_states_at_300_K_per_cm3": 5.6e+19, "conduction_bottom_at": "zone-boundary point k = (0.5, 0.5, 0.5)", "distance_to_the_next_conduction_band_of_its_spin_eV": 0.25, "distance_to_the_conduction_bottom_of_the_other_spin_eV": 0.04, "hole_mass_mₑ": 1.3, "hole_masses_by_direction_mₑ": {"in the ab plane": 0.85, "along c": "over 50"}, "hole_density_of_states_mass_mₑ": 2.0, "effective_density_of_valence_states_at_300_K_per_cm3": 7e+19, "valence_top_at": "zone-boundary point k = (0, 0, 1)", "distance_to_the_next_valence_band_of_its_spin_eV": 0.76, "distance_to_the_valence_top_of_the_other_spin_eV": 0.17}, "ground_state": {"method": "r²SCAN", "program": "dft", "energy_above_hull_meV_per_atom": 29, "magnetic_order": "ferrimagnetic", "kind_of_order_is_decided_in_this_method": false}, "notes_on_the_results": {"notes": ["Holes, whose edge lies at the zone-boundary point k = (0, 0, 1): 0.85 mₑ in the ab plane and 15000 along c, with a harmonic mean of 1.28. Their density-of-states mass, that of one band with both spins which would hold as many carriers as all their valleys do, is 1.98 mₑ. At the edge's own wavevector, the next band of its spin lies 0.83 eV lower. Among the states within 0.1 eV of the edge, that vertical distance falls to about 0.76 eV. The other spin's edge lies about 0.17 eV lower.", "The gap of these bands, 0.51 eV, is well under HSE06's, 2.79, but HSE06 can overstate the gaps of such compounds, so either may be the nearer.", "The remaining notes are on the crystal's structure and ground state.", "The magnetic order is undecided, since the lowest states are too close to rank with confidence.", "The gap depends on the order: in r²SCAN and on the same k-points, another state, with opposed spins and no net moment, has a gap that is 0.06 eV narrower.", "Without a U, the gap in r²SCAN of a compound with moments on an open d shell can be several times too narrow."]}, "run_times": {"this_property": ["r²SCAN single point with band energies, 5 runs (11 atoms, 200 k-points, spin-polarised): from 9 s (bands at 59 k-points) to 26 s (bands at 288 k-points) on 16 vCPUs, summing to 89 s.", "r²SCAN single point with band energies (11 atoms, 200 k-points, bands at 1 k-point, spin-polarised): 19 s on 4 vCPUs (Intel Xeon).", "BoltzTraP2, band interpolation and Boltzmann transport (11 atoms, 5 bands, 559 irreducible k-points): 6 s on 4 vCPUs (Intel Xeon).", "Together these used 25 vCPU-minutes."]}}